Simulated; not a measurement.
{"formula": "C4H7LiO6", "space_group": "P2_1/c", "property": "band gap under pressure", "method": {"name": "r²SCAN+rVV10, from cells of slightly less and more volume with the shape and atoms relaxed, at 0 K", "program": "dft", "known_error": "In our tests of r²SCAN on nine mostly stiff crystals without moments, the gap's dE/d ln V was on average 1.0 eV from the measured one and its dE/dP 7 meV per GPa, though a soft crystal's error per GPa can be many times that."}, "notes": ["Its molecules, chains or layers are only weakly bound to one another, so the modulus, and any slope per GPa, is rough.", "The remaining notes are on the crystal's structure and ground state.", "The gap in r²SCAN+rVV10 is typically 20 to 30% too narrow, by our tests."], "caution": "Some of these results are doubtful; see the notes after them.", "values": {"gap_slope_with_pressure_meV_per_GPa": -20.2, "gap_slope_with_log_volume_eV": 0.38, "least_direct_gap_slope_with_log_volume_eV": null, "hydrostatic_bulk_modulus_GPa": 18.8}, "structure": {"cell": {"a": 5.778, "b": 5.775, "c": 19.391, "beta": 106.16}, "sites": [["Li", "4e", 0.0101, 0.1004, 0.2258], ["H", "4e", 0.0166, 0.2498, 0.5907], ["H", "4e", 0.0252, 0.7443, 0.0322], ["H", "4e", 0.1356, 0.7447, 0.6683], ["H", "4e", 0.1458, 0.2423, 0.8538], ["H", "4e", 0.3966, 0.2461, 0.5045], ["H", "4e", 0.4142, 0.2491, 0.2731], ["H", "4e", 0.4247, 0.2263, 0.195], ["C", "4e", 0.1657, 0.7488, 0.4449], ["C", "4e", 0.1899, 0.7473, 0.0157], ["C", "4e", 0.3509, 0.7417, 0.4051], ["C", "4e", 0.4104, 0.7467, 0.0779], ["O", "4e", 0.0038, 0.2237, 0.8122], ["O", "4e", 0.2856, 0.729, 0.3389], ["O", "4e", 0.3114, 0.2374, 0.2237], ["O", "4e", 0.3809, 0.244, 0.4329], ["O", "4e", 0.382, 0.7514, 0.6392], ["O", "4e", 0.4206, 0.2483, 0.0609]], "relaxed_in": "r²SCAN+rVV10", "starting_structure": "a measured one from the Crystallography Open Database"}, "ground_state": {"method": "r²SCAN+rVV10", "program": "dft", "energy_above_hull_meV_per_atom": 116, "band_gap_eV": 3.4, "magnetic_order": "none"}, "notes_on_the_results": {"notes": ["With 2% less and more volume (steps of 0.02 in ln V), and the shape and atoms relaxed, the pressure changes by +0.40 and −0.36 GPa, which is a bulk modulus of 18.8 GPa. Each 1% of volume changes a by 0.22%, b by 0.61% and c by 0.16%, and the angles too.", "The r²SCAN+rVV10 gap changes by −7 meV when squeezed and by +8 meV when stretched, so dE/d ln V is 0.38 eV and dE/dP is −20.2 meV per GPa.", "The least direct gap is given no slope, since the cell folds the bands of a smaller one.", "A slope of under 1 eV in the volume is within the method's error, so even its sign is unsure."]}, "run_times": {"this_property": ["r²SCAN+rVV10 relaxation in a fixed cell, 9 runs (72 atoms, 64 k-points): from 25 s (2 steps) to 75 s (9 steps) on 16 vCPUs (AMD EPYC), summing to 6.8 min.", "r²SCAN+rVV10 single point with band energies, 3 runs (72 atoms, bands at 25 k-points): from 15 s (18 k-points) to 15 s (16 k-points) on 16 vCPUs (AMD EPYC), summing to 45 s.", "Together these used 2.0 vCPU-hours."]}}